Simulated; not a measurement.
{"formula": "InPaBr6", "space_group": "C2/m", "property": "band gap", "method": {"name": "HSE06, without phonons or spin–orbit coupling, but for the values that name the coupling", "program": "dft", "known_error": "In our three tests on gaps that end in an empty f level, HSE06 without spin–orbit coupling lay 0 to 1.1 eV above the measured optical gap."}, "notes": ["The change that spin–orbit coupling makes to the gap is from HSE06 made self-consistent with it.", "Coordinates of k are in the reciprocal axes of the conventional cell.", "The remaining notes are on the crystal's structure and ground state.", "Few compounds of Pa have been made, so a missing competing phase is likelier than usual."], "values": {"band_gap_eV": 2.41, "gap_type": "indirect", "valence_top_at": "zone-boundary point k = (0, 1, 0.5)", "conduction_bottom_at": "Γ", "least_direct_gap_eV": 2.45, "least_direct_gap_at": "zone-boundary point k = (0, 1, 0.5)", "band_gap_with_spin_orbit_eV": 2.23, "least_direct_gap_with_spin_orbit_eV": 2.3}, "structure": {"cell": {"a": 7.71, "b": 11.207, "c": 7.012, "beta": 104.66}, "sites": [["In", "2a", 0, 0, 0], ["Pa", "2d", 0, 0.5, 0.5], ["Br", "4i", 0.2302, 0, 0.6812], ["Br", "8j", 0.1766, 0.331, 0.7532]], "relaxed_in": "r²SCAN+rVV10", "starting_structure": "a calculated one from the Alexandria database"}, "ground_state": {"method": "r²SCAN+rVV10", "program": "dft", "energy_above_hull_meV_per_atom": 32, "band_gap_eV": 1.44, "band_gap_with_spin_orbit_eV": 1.29, "magnetic_order": "none"}, "run_times": {"this_property": ["HSE06 single point with band energies, 2 runs (8 atoms): 49 s (18 k-points, bands at 1 k-point) and 3.1 min (63 k-points, bands at 6 k-points) on 16 vCPUs (Intel Xeon).", "HSE06+SOC single point with band energies (8 atoms, 18 k-points, bands at 1 k-point): 1.7 min on 16 vCPUs (AMD EPYC).", "Together these used 90 vCPU-minutes."]}}